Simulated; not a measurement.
{"reaction": "[MoOF₂(OH)(H₂O)₂] + HF ⇌ [MoOF₃(H₂O)₂] + H₂O", "what": "Exchange of hydroxide, oxide or water for HF, to give Mo(V) with 3 × fluoride, at a net charge of 0", "ligand": {"name": "fluoride", "as_a_neutral_molecule": "HF", "SMILES_without_its_movable_protons,_and_with_its_donors_numbered": "[F-:1]"}, "about": "An equilibrium in water at 25 °C and infinite dilution, of the sort that decides what wet etches, cleans and polishes dissolve and keep in solution. A complex here has one central atom, and is given in its lowest form found, with whatever number of bound waters that has. Ions and ligands are crossed to fill series, so many of these species would really precipitate, polymerise or react further, or form too slowly to be seen, and none of that is considered.", "series": ["Exchange of hydroxide, oxide or water for HF, to give M(V) with 3 × fluoride, at a net charge of 0", "Exchange of hydroxide, oxide or water for L, with a charge of 0, to give Mo(V) with 3 × L, at a net charge of 0", "Exchange of hydroxide, oxide or water for HF, to give Mo(V) with n × fluoride, at a net charge of 0", "Exchange of hydroxide, oxide or water for HF, to give Mo(V) with 3 × fluoride, at a net charge of q"], "method": {"solvent": "There are two models of the water, both inside a continuum. The fuller one gives each solute 12 explicit outer waters, beyond any that are bound to its centre. The other has no outer waters. The continuum has no hydrogen bonds, and hydrates small or highly charged ions too weakly, so without outer waters a reaction that neutralises charge is often too favourable by many powers of ten.", "structures": "The learned potential OrbMol-v2, with a cheap continuum and corrections from DFT, searched the number of bound waters, the donors, the protons' places, the shape and the conformation. The lowest forms were then relaxed in B3LYP-D4 by PySCF, in C-PCM water with SMD's radii, with def2-SVP on H to F, def2-TZVP on heavier atoms (less the main groups' f functions), and diffuse functions on N, chalcogens and halogens. They were ranked by their free energy in ωB97M-V, the main method, less 8 kJ/mol for each bound water, which is our estimate of its gain from outer waters. The lowest was given outer waters, as were any close second and any likely form with one or two more bound waters, which may last only among outer ones. The lowest of those was then taken, by that method and the potential's vibrations, or by DFT's own where those were in doubt. It's used in every method. The model with no outer waters uses the form from which that cluster was begun, which needn't be its own lowest. Except under its clusters, a species is described below as it is with no outer waters.", "outer_waters": "The learned potential searched about 250 arrangements of the outer waters on that form, and B3LYP-D4 relaxed the whole of the likeliest cluster in which the solute keeps its protons and ligands. Its vibrations are from one-sided differences of DFT's forces, less the potential's estimate of their anharmonic error. A solute X has the chemical potential of X(H₂O)₁₂, less that of (H₂O)₁₂ at a twelfth of the liquid's concentration. One minimum so stands for the liquid's many arrangements. Bound waters may come off as it relaxes, which leaves more than 12 outer ones, and those further ones are subtracted at water's own chemical potential. The solute's conformation isn't searched again among the waters, so it may keep an inner hydrogen bond that they would really open. A free ligand, or an ion with only water's ligands, usually has the mean of two or three independent searches. Any CCSD(T) value with outer waters is ωB97M-V's, plus what CCSD(T) changes in the reaction without them, in which each proton is for this counted as H₃O⁺ less H₂O. There is none if a species has another form among the waters.", "free_energies": "All methods share the terms for nuclear motion: a rigid rotor with B3LYP-D4's unscaled harmonic vibrations, from differences of its forces, with Grimme's free-rotor entropy for modes under about 100 cm⁻¹. Small imaginary wavenumbers, which waters' nearly free turns often give, count as real. The terms include the spin's multiplicity and the symmetry number, which for a complex and its clusters is that of its donors on the nearest ideal polyhedron, halved if it's chiral and its ligand isn't. A linear complex has the whole molecule's, if that is larger. Other forms, conformers and orbital degeneracy aren't counted. Solutes are at 1 mol/L, and water is the pure liquid.", "stand_ins": "So it searched again, with a closed-shell element standing in for the centre, for the outer waters of [MoOF₂(OH)(H₂O)₂], and for the outer waters of [MoOF₃(H₂O)₂]. DFT relaxed both results with the real element, and the second was taken if it was clearly lower or a new form.", "energies": "Final energies are single points by PySCF, in the def2-TZVPD basis with density fitting, in SMD's continuum of water at 25 °C, with SMD18's radii for Br and I and at least 2 Å for each metal. Elements past Kr have def2's scalar-relativistic core potentials, and there is no other relativity, no spin–orbit coupling and no counterpoise correction. The second continuum is C-PCM, with 1.2 times the van der Waals radii (1.32 Å for H, and at least 2.4 Å for metals) and no surface tensions. The values in a vacuum are on the same structures. There most ions with two or more negative charges don't bind their last electrons, which only the basis holds in. Open shells are unrestricted. Several fillings of the centre's open shell were tried where its levels lie close.", "water": "With outer waters, a water molecule's chemical potential is the step from (H₂O)₁₂ to (H₂O)₁₃, by the means of about 16 searches of each. Without them, it's that of one molecule in the continuum, at 55.34 mol/L.", "properties": "Charges, spins and Wiberg's bond orders are of ωB97M-V's orbitals in SMD, in intrinsic atomic orbitals that are built on the free atoms' Hartree–Fock orbitals. The frontier levels are that calculation's too, where the lowest empty one is often a diffuse state, and the dipole is about the centre of mass.", "tests": "Of 464 species that were searched again with twice the starts, 13 came out over 14 kJ/mol lower with outer waters, which is 2.5 powers of ten in a constant, and 13 as much higher. The largest fall was 25 kJ/mol. Of 925 searches of outer waters on ions that had several, 1 ended over 25 kJ/mol above their middle one, or the lower of two. Such a stray is left out, but wouldn't be noticed in a complex with a ligand, which nearly always has only one. In 189 reactions with no outer waters, ωB97M-V/def2-QZVPPD was 2.9 kJ/mol from the main method on average (4.2% of their free energies' mean size). In 189 reactions with no outer waters, ωB97M-V by Psi4 was 0.9 kJ/mol from the main method on average (1.3% of their free energies' mean size).", "runs": "The runs below include those on rival forms, whose warnings needn't apply to the forms that are used."}, "doubts": ["Some of these results are doubtful; see the notes after them."], "results": [{"model": "with 12 outer waters", "equation": "[MoOF₂(OH)(H₂O)₂] + HF ⇌ [MoOF₃(H₂O)₂] + H₂O", "known_error": "We found too few measured constants of this sort to check it. As a rough guide, this is the check of our binding constants. Against 553 binding constants that were measured, or follow from measured constants, ωB97M-V's values with 12 outer waters were 2.5 powers of ten off on average (50% of their mean size), with a mean error of +1.8.", "scatter": "Independent searches of one solute's outer waters scatter by about 6 kJ/mol, which here is a standard deviation of about 1.5 in the value.", "log₁₀ K of exchange": {"ωB97M-V": 3.9, "PBE0-D3(BJ)": 3.2, "r²SCAN-D4": 2.6}, "agreement": "The 3 methods agree in sign, and span 1.3, or 33% of ωB97M-V's value. They share the structures and the model of the water, whose errors aren't in that spread."}, {"model": "with no outer waters", "equation": "[MoOF₂(OH)(H₂O)₂] + HF ⇌ [MoOF₃(H₂O)₂] + H₂O", "known_error": "We found too few measured constants of this sort to check it. As a rough guide, this is the check of our binding constants. Against 553 binding constants that were measured, or follow from measured constants, ωB97M-V's values with no outer waters were 9.3 powers of ten off on average (185% of their mean size), with a mean error of +9.3.", "log₁₀ K of exchange": {"ωB97M-V": 7.1, "PBE0-D3(BJ)": 6.5, "r²SCAN-D4": 7.2, "LC-ωPBE-D3(BJ)": 7.5}, "agreement": "The 4 methods agree in sign, and span 1.0, or 14% of ωB97M-V's value. They share the structures and the model of the water, whose errors aren't in that spread.", "in_another_continuum": {"ωB97M-V in C-PCM": 7.2}}], "free_energy's_parts_kJ_per_mol": {"ωB97M-V energy in a vacuum": -71.8, "ωB97M-V SMD solvation": 22.6, "B3LYP-D4 nuclear motion, with spin and symmetry": 8.9, "total with no outer waters": -40.3, "ωB97M-V change to the model with outer waters": 18.1, "total with 12 outer waters": -22.2}, "species": [{"species": "[MoOF₂(OH)(H₂O)₂]", "spin": "doublet", "spins_tried": ["doublet"], "ωB97M-V_⟨S²⟩": 0.756, "coordination_number": 6, "shape": "distorted octahedral", "opposite_each_other": ["F and H₂O", "F and OH", "H₂O and O"], "bonds_to_the_centre": [{"donor": "F", "B3LYP-D4_lengths_Å": [1.927, 1.963], "ωB97M-V_bond_orders": [0.6, 0.53]}, {"donor": "O", "B3LYP-D4_lengths_Å": [1.676], "ωB97M-V_bond_orders": [1.93]}, {"donor": "OH", "B3LYP-D4_lengths_Å": [1.941], "ωB97M-V_bond_orders": [0.74]}, {"donor": "H₂O", "B3LYP-D4_lengths_Å": [2.151, 2.391], "ωB97M-V_bond_orders": [0.33, 0.17]}], "ωB97M-V_charges_e": {"Mo": 1.88, "F, on average": -0.6, "H₂O, on average": 0.16, "OH": -0.46, "O": -0.54}, "ωB97M-V_spin_on_the_centre": 0.95, "most_positive_proton": {"on": "O", "ωB97M-V_charge_e": 0.451, "B3LYP-D4_bond_length_Å": 0.974}, "ωB97M-V_levels_eV": {"highest filled": -9.011, "lowest empty": 0.071}, "ωB97M-V_dipole_D": 14.89, "ωB97M-V_SMD_solvation_energy_kJ_per_mol": -179.5, "B3LYP-D4_zero_point_energy_kJ_per_mol": 183.5, "symmetry_number": 0.5, "searched": {"relaxations by the learned potential": 132, "constitutions ranked by DFT": 6, "forms that DFT began to relax": 7}, "other_forms": [{"form": "[MoOF₂(OH)(H₂O)]", "spin": "doublet", "shape": "trigonal bipyramidal", "donors": {"F": 2, "O": 1, "OH": 1, "H₂O": 1}, "free_energy_above_it_with_no_outer_waters_kJ_per_mol": {"ωB97M-V": 1.7, "PBE0-D3(BJ)": -3.9, "r²SCAN-D4": 2.5, "LC-ωPBE-D3(BJ)": -1.8}}], "its_clusters_with_outer_waters": [{"hydrogen_bonds_given_to_the_outer_waters": 5, "hydrogen_bonds_taken_from_them": 4, "ωB97M-V_charge_on_them_e": 0.23, "B3LYP-D4_bonds_to_the_centre_Å": {"F": [1.941, 1.998], "O": [1.686], "OH": [1.941], "H₂O": [2.083, 2.341]}, "ωB97M-V_chemical_potential_less_that_with_no_outer_waters_kJ_per_mol": -21.7}]}, {"species": "HF", "spin": "singlet", "most_positive_proton": {"on": "F", "ωB97M-V_charge_e": 0.511, "B3LYP-D4_bond_length_Å": 0.936}, "ωB97M-V_most_negative_donor's_charge_e": -0.51, "ωB97M-V_levels_eV": {"highest filled": -14.327, "lowest empty": 2.126}, "ωB97M-V_dipole_D": 2.17, "ωB97M-V_SMD_solvation_energy_kJ_per_mol": -17.9, "B3LYP-D4_zero_point_energy_kJ_per_mol": 23.4, "symmetry_number": 1, "searched": {"relaxations by the learned potential": 88, "constitutions ranked by DFT": 1, "forms that DFT began to relax": 1}, "its_clusters_with_outer_waters": [{"hydrogen_bonds_given_to_the_outer_waters": 1, "hydrogen_bonds_taken_from_them": 2, "ωB97M-V_charge_on_them_e": 0.17, "ωB97M-V_chemical_potential_less_that_with_no_outer_waters_kJ_per_mol": -12.1}, {"hydrogen_bonds_given_to_the_outer_waters": 1, "hydrogen_bonds_taken_from_them": 1, "ωB97M-V_charge_on_them_e": 0.16, "ωB97M-V_chemical_potential_less_that_with_no_outer_waters_kJ_per_mol": -9.1}, {"hydrogen_bonds_given_to_the_outer_waters": 1, "hydrogen_bonds_taken_from_them": 2, "ωB97M-V_charge_on_them_e": 0.17, "ωB97M-V_chemical_potential_less_that_with_no_outer_waters_kJ_per_mol": -8.6}]}, {"species": "[MoOF₃(H₂O)₂]", "spin": "doublet", "spins_tried": ["doublet"], "ωB97M-V_⟨S²⟩": 0.756, "coordination_number": 6, "shape": "distorted octahedral", "opposite_each_other": ["F and F", "F and H₂O", "H₂O and O"], "bonds_to_the_centre": [{"donor": "F", "B3LYP-D4_lengths_Å": [1.921, 1.935, 1.936], "ωB97M-V_bond_orders": [0.61, 0.58, 0.58]}, {"donor": "O", "B3LYP-D4_lengths_Å": [1.667], "ωB97M-V_bond_orders": [1.99]}, {"donor": "H₂O", "B3LYP-D4_lengths_Å": [2.148, 2.361], "ωB97M-V_bond_orders": [0.33, 0.18]}], "ωB97M-V_charges_e": {"Mo": 1.93, "F, on average": -0.59, "O": -0.5, "H₂O, on average": 0.17}, "ωB97M-V_spin_on_the_centre": 0.95, "most_positive_proton": {"on": "O", "ωB97M-V_charge_e": 0.452, "B3LYP-D4_bond_length_Å": 0.974}, "ωB97M-V_levels_eV": {"highest filled": -9.216, "lowest empty": -0.089}, "ωB97M-V_dipole_D": 12.85, "ωB97M-V_SMD_solvation_energy_kJ_per_mol": -144.0, "B3LYP-D4_zero_point_energy_kJ_per_mol": 152.6, "symmetry_number": 1, "searched": {"relaxations by the learned potential": 176, "constitutions ranked by DFT": 6, "forms that DFT began to relax": 9}, "other_forms": [{"form": "[MoOF₃(H₂O)]", "spin": "doublet", "shape": "square pyramidal", "donors": {"F": 3, "H₂O": 1, "O": 1}, "free_energy_above_it_with_no_outer_waters_kJ_per_mol": {"ωB97M-V": 12.1, "PBE0-D3(BJ)": 6.1, "r²SCAN-D4": 12.8, "LC-ωPBE-D3(BJ)": 8.2}}], "B3LYP-D4_harmonic_wavenumbers_cm⁻¹": "98 101 113 126 147 168 189 209 220 251 255 266 358 374 445 538 549 576 586 699 1021 1574 1584 3709 3752 3779 3828", "B3LYP-D4_atoms_Å": "Mo 0.000 0.000 0.000; F 0.687 -1.100 -1.417; F 0.500 -1.378 1.264; F -1.194 0.822 -1.282; O 1.205 1.138 0.187; O -1.253 0.823 1.539; O -1.810 -1.513 -0.094; H -1.399 0.303 2.350; H -2.678 -1.172 -0.364; H -1.973 -2.069 0.685; H -2.115 1.198 1.286", "its_clusters_with_outer_waters": [{"hydrogen_bonds_given_to_the_outer_waters": 4, "hydrogen_bonds_taken_from_them": 4, "ωB97M-V_charge_on_them_e": 0.24, "B3LYP-D4_bonds_to_the_centre_Å": {"F": [1.932, 1.955, 1.957], "O": [1.678], "H₂O": [2.074, 2.298]}, "ωB97M-V_chemical_potential_less_that_with_no_outer_waters_kJ_per_mol": -22.6}], "the_first_cluster's_B3LYP-D4_atoms_Å": "Mo 0.000 0.000 0.000; F 1.244 -0.940 -1.141; F 0.755 -0.978 1.516; F -1.071 0.325 -1.606; O 0.744 1.491 0.200; O -1.625 0.442 1.211; O -1.153 -1.982 -0.147; H -1.894 -0.233 1.924; H -2.132 -1.926 -0.344; H -1.095 -2.564 0.659; H -2.487 0.828 0.839; O 0.880 0.405 3.936; H 0.715 1.313 3.588; H 0.866 -0.156 3.136; O -2.418 -1.276 2.986; H -1.998 -2.141 2.762; H -2.082 -1.013 3.882; O -0.617 -3.968 -2.040; H -0.683 -3.192 -1.440; H -0.509 -3.592 -2.926; O -4.805 -1.007 1.714; H -4.039 -1.142 2.325; H -5.596 -1.294 2.193; O -3.789 -1.965 -0.667; H -3.909 -1.213 -1.287; H -4.240 -1.695 0.167; O -2.817 -5.555 1.158; H -3.031 -5.249 0.236; H -3.672 -5.608 1.613; O -1.248 -3.556 2.030; H -0.438 -3.924 2.414; H -1.820 -4.331 1.774; O -1.295 -0.466 5.313; H -0.488 -0.091 4.871; H -1.740 0.293 5.720; O -3.268 -4.607 -1.356; H -2.351 -4.484 -1.690; H -3.563 -3.689 -1.159; O -3.954 1.314 0.436; H -4.017 1.095 -0.521; H -4.448 0.594 0.888; O -3.708 0.363 -2.157; H -3.993 0.636 -3.042; H -2.728 0.413 -2.148; O 0.427 2.895 2.757; H 0.508 2.596 1.833; H -0.502 3.157 2.846"}], "notes_on_the_results": {"doubts": ["[MoOF₂(OH)(H₂O)₂]: It has an imaginary wavenumber of 112i cm⁻¹, which was counted as real, so it may not be a minimum."]}, "run_times": ["a search by a learned potential (OrbMol-v2, with a cheap continuum), with single points and forces by B3LYP-D4 in C-PCM water in PySCF, 2 runs (12 to 14 atoms): 147 to 156 s each on 8 vCPUs (AMD EPYC, Intel Xeon).", "relaxation of the likeliest forms by B3LYP-D4 in C-PCM water, in PySCF, 3 runs (11 to 12 atoms): 94 to 439 s each on 8 vCPUs (AMD EPYC, Intel Xeon).", "a search by a learned potential (OrbMol-v2, with a cheap continuum), with single points by B3LYP-D4 in C-PCM water in PySCF, 2 runs (2 to 3 atoms): 18 to 21 s each on 8 vCPUs (AMD EPYC).", "relaxation of the likeliest forms by B3LYP-D4 in C-PCM water, in PySCF, 2 runs (2 to 3 atoms): 16 to 17 s each on 4 vCPUs (AMD EPYC).", "vibrations by B3LYP-D4 in C-PCM water, in PySCF, 4 runs (2 to 9 atoms): 5 to 173 s each on 4 vCPUs (AMD EPYC).", "def2-TZVPD single points in PySCF, in four functionals in SMD water, and in ωB97M-V also in C-PCM and a vacuum, 7 runs (2 to 12 atoms): 9 to 397 s each on 4 vCPUs (AMD EPYC).", "vibrations by B3LYP-D4 in C-PCM water, in PySCF, 2 runs (11 to 12 atoms): 107 to 110 s each on 16 vCPUs (AMD EPYC).", "a search of outer waters by a learned potential (OrbMol-v2, with a cheap continuum), 5 runs (38 to 48 atoms): 374 to 795 s each on 32 vCPUs (AMD EPYC, Intel Xeon).", "relaxation with outer waters by B3LYP-D4 in C-PCM water, in PySCF, 7 runs (38 to 48 atoms): 313 to 1,403 s each on 16 vCPUs (AMD EPYC, Intel Xeon).", "a search of outer waters by a learned potential (OrbMol-v2, with a cheap continuum), with a closed-shell stand-in for the centre, 2 runs (47 to 48 atoms): 1,109 to 1,176 s each on 32 vCPUs (AMD EPYC).", "vibrations with outer waters by B3LYP-D4 in C-PCM water, in PySCF, 7 runs (38 to 48 atoms): 856 to 1,985 s each on 32 vCPUs (AMD EPYC).", "def2-TZVPD single points in PySCF, in three functionals in SMD water, 2 runs (47 to 48 atoms): 1,106 to 1,291 s each on 16 vCPUs (AMD EPYC, Intel Xeon).", "def2-TZVPD single points in PySCF, in three functionals in SMD water, 3 runs (38 atoms): 551 to 857 s each on 8 vCPUs (AMD EPYC, Intel Xeon)."]}